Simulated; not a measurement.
{"formula": "C16H13AuCl4N2", "space_group": "Pc", "property": "electric field gradients and quadrupole couplings", "method": {"name": "r²SCAN+rVV10", "program": "dft", "known_error": "These runs use's own PAW data, which differ from the ground state's."}, "notes": ["The gradients are for atoms at rest. Vzz is the tensor's principal value of largest size. A coupling is the size of eQVzz/h, for the isotope's tabulated quadrupole moment Q (Stone, IAEA, INDC(NDS)-0833, 2021). A site's number counts its element's sites in the structure's order.", "Spin–orbit coupling is left out, which can move the gradients at and beside Au. In our tests it moved some heavy elements' by next to nothing, and Bi's in Bi₂Se₃ by over half.", "Our tests had no ²H, and no ¹⁴N in a molecule. Where water or a CH₃, NH₃ or NH₄ group turns, a measured coupling is an average, and can be far smaller."], "caution": "Some of these results are doubtful; see the notes after them.", "values": {"sites": {"N1": {"Vzz_1e21_V_per_m2": -7.74, "asymmetry": 0.16, "isotope": "14N", "quadrupole_coupling_size_MHz": 3.83, "highest_NQR_line_MHz": 3.02}, "N2": {"Vzz_1e21_V_per_m2": -2.56, "asymmetry": 0.92, "isotope": "14N", "quadrupole_coupling_size_MHz": 1.27, "highest_NQR_line_MHz": 1.24}, "H1": {"Vzz_1e21_V_per_m2": 2.63, "asymmetry": 0.08, "isotope": "2H", "quadrupole_coupling_size_MHz": 0.182, "highest_NQR_line_MHz": 0.14}, "H2": {"Vzz_1e21_V_per_m2": 1.13, "asymmetry": 0.32, "isotope": "2H", "quadrupole_coupling_size_MHz": 0.078, "highest_NQR_line_MHz": 0.065}, "H3": {"Vzz_1e21_V_per_m2": 2.61, "asymmetry": 0.09, "isotope": "2H", "quadrupole_coupling_size_MHz": 0.18, "highest_NQR_line_MHz": 0.139}, "H4": {"Vzz_1e21_V_per_m2": 2.74, "asymmetry": 0.05, "isotope": "2H", "quadrupole_coupling_size_MHz": 0.19, "highest_NQR_line_MHz": 0.145}, "H5": {"Vzz_1e21_V_per_m2": 2.76, "asymmetry": 0.05, "isotope": "2H", "quadrupole_coupling_size_MHz": 0.191, "highest_NQR_line_MHz": 0.146}, "H6": {"Vzz_1e21_V_per_m2": 2.66, "asymmetry": 0.05, "isotope": "2H", "quadrupole_coupling_size_MHz": 0.184, "highest_NQR_line_MHz": 0.14}, "H7": {"Vzz_1e21_V_per_m2": 2.65, "asymmetry": 0.06, "isotope": "2H", "quadrupole_coupling_size_MHz": 0.183, "highest_NQR_line_MHz": 0.14}, "H8": {"Vzz_1e21_V_per_m2": 2.63, "asymmetry": 0.03, "isotope": "2H", "quadrupole_coupling_size_MHz": 0.181, "highest_NQR_line_MHz": 0.137}, "H9": {"Vzz_1e21_V_per_m2": 2.77, "asymmetry": 0.07, "isotope": "2H", "quadrupole_coupling_size_MHz": 0.191, "highest_NQR_line_MHz": 0.147}, "H10": {"Vzz_1e21_V_per_m2": 2.78, "asymmetry": 0.07, "isotope": "2H", "quadrupole_coupling_size_MHz": 0.192, "highest_NQR_line_MHz": 0.147}, "H11": {"Vzz_1e21_V_per_m2": 2.74, "asymmetry": 0.05, "isotope": "2H", "quadrupole_coupling_size_MHz": 0.19, "highest_NQR_line_MHz": 0.144}, "H12": {"Vzz_1e21_V_per_m2": 2.61, "asymmetry": 0.1, "isotope": "2H", "quadrupole_coupling_size_MHz": 0.181, "highest_NQR_line_MHz": 0.14}, "H13": {"Vzz_1e21_V_per_m2": 2.77, "asymmetry": 0.07, "isotope": "2H", "quadrupole_coupling_size_MHz": 0.191, "highest_NQR_line_MHz": 0.147}, "Au": {"Vzz_1e21_V_per_m2": -1.2, "asymmetry": 0.52, "Vzz_axis": "towards a neighbouring Cl", "isotope": "197Au", "quadrupole_coupling_size_MHz": 15.9, "highest_NQR_line_MHz": 8.31}, "C1": {"Vzz_1e21_V_per_m2": 2.83, "asymmetry": 0.67}, "C2": {"Vzz_1e21_V_per_m2": 2.81, "asymmetry": 0.36}, "C3": {"Vzz_1e21_V_per_m2": 3.13, "asymmetry": 0.06}, "C4": {"Vzz_1e21_V_per_m2": -3.41, "asymmetry": 0.97}, "C5": {"Vzz_1e21_V_per_m2": 3.4, "asymmetry": 0.13}, "C6": {"Vzz_1e21_V_per_m2": 2.29, "asymmetry": 0.74}, "C7": {"Vzz_1e21_V_per_m2": -3.07, "asymmetry": 0.93}, "C8": {"Vzz_1e21_V_per_m2": 3.34, "asymmetry": 0.1}, "C9": {"Vzz_1e21_V_per_m2": 3.46, "asymmetry": 0.03}, "C10": {"Vzz_1e21_V_per_m2": 3.15, "asymmetry": 0.19}, "C11": {"Vzz_1e21_V_per_m2": 3.28, "asymmetry": 0.22}, "C12": {"Vzz_1e21_V_per_m2": 4.79, "asymmetry": 0.1}, "C13": {"Vzz_1e21_V_per_m2": 3.17, "asymmetry": 0.06}, "C14": {"Vzz_1e21_V_per_m2": 4.01, "asymmetry": 0.08}, "C15": {"Vzz_1e21_V_per_m2": 3.52, "asymmetry": 0.6}, "C16": {"Vzz_1e21_V_per_m2": 3.13, "asymmetry": 0.11}, "Cl1": {"Vzz_1e21_V_per_m2": 29.4, "asymmetry": 0.08, "isotope": "35Cl", "quadrupole_coupling_size_MHz": 58.1, "highest_NQR_line_MHz": 29.1}, "Cl2": {"Vzz_1e21_V_per_m2": 28.5, "asymmetry": 0.1, "isotope": "35Cl", "quadrupole_coupling_size_MHz": 56.4, "highest_NQR_line_MHz": 28.2}, "Cl3": {"Vzz_1e21_V_per_m2": 28.0, "asymmetry": 0.04, "isotope": "35Cl", "quadrupole_coupling_size_MHz": 55.3, "highest_NQR_line_MHz": 27.7}, "Cl4": {"Vzz_1e21_V_per_m2": 30.4, "asymmetry": 0.07, "isotope": "35Cl", "quadrupole_coupling_size_MHz": 60.0, "highest_NQR_line_MHz": 30.0}}}, "structure": {"cell": {"a": 9.286, "b": 12.338, "c": 7.509, "beta": 96.61}, "sites": [["N", "2a", 0.0004, 0.1859, 0.0053], ["N", "2a", 0.2094, 0.2812, 0.8432], ["H", "2a", 0.066, 0.1154, 0.6465], ["H", "2a", 0.1298, 0.2362, 0.9093], ["H", "2a", 0.1237, 0.4237, 0.93], ["H", "2a", 0.2515, 0.2026, 0.2156], ["H", "2a", 0.3124, 0.4621, 0.3065], ["H", "2a", 0.4904, 0.1217, 0.3156], ["H", "2a", 0.4949, 0.2447, 0.6175], ["H", "2a", 0.5034, 0.4449, 0.6526], ["H", "2a", 0.5185, 0.0782, 0.8261], ["H", "2a", 0.6428, 0.2307, 0.9312], ["H", "2a", 0.6419, 0.0616, 0.118], ["H", "2a", 0.8786, 0.3039, 0.8634], ["H", "2a", 0.8772, 0.02, 0.7381], ["Au", "2a", 0.7971, 0.3411, 0.3422], ["C", "2a", 0.0018, 0.0964, 0.1081], ["C", "2a", 0.1436, 0.0491, 0.1726], ["C", "2a", 0.1581, 0.0633, 0.6872], ["C", "2a", 0.209, 0.3893, 0.8603], ["C", "2a", 0.2642, 0.1152, 0.2198], ["C", "2a", 0.293, 0.1092, 0.743], ["C", "2a", 0.3078, 0.2275, 0.7579], ["C", "2a", 0.3135, 0.4508, 0.7918], ["C", "2a", 0.3982, 0.0695, 0.2764], ["C", "2a", 0.4136, 0.0424, 0.7843], ["C", "2a", 0.4158, 0.2863, 0.6881], ["C", "2a", 0.4191, 0.3983, 0.7061], ["C", "2a", 0.7421, 0.1894, 0.9811], ["C", "2a", 0.7425, 0.0966, 0.0852], ["C", "2a", 0.8741, 0.2315, 0.9448], ["C", "2a", 0.8736, 0.0501, 0.1513], ["Cl", "2a", 0.0445, 0.331, 0.4176], ["Cl", "2a", 0.5501, 0.3436, 0.2569], ["Cl", "2a", 0.7646, 0.1922, 0.5188], ["Cl", "2a", 0.8284, 0.4894, 0.1653]], "relaxed_in": "r²SCAN+rVV10", "starting_structure": "a measured one from the Crystallography Open Database"}, "ground_state": {"method": "r²SCAN+rVV10", "program": "dft", "energy_above_hull_meV_per_atom": 220, "magnetic_order": "none"}, "notes_on_the_results": {"notes": ["By Löwdin's projections in the DFT code, Au's d orbitals hold 9.23 electrons, and dxy + dx²−y² − (dxz + dyz)/2 − dz² is +0.30, with z along the axis of Vzz. These counts move charge from anions to cations, so they compare only between sites with like neighbours, and to about 0.03 electron. A positive imbalance makes Vzz more positive, but uneven p orbitals, which aren't counted, often outweigh it.", "The gradient at Au is less sure than the known error says. Those of linear gold(I) were 11 to 38% too small, and those of square-planar gold(III) up to 1.9 mm/s off, most of all where the measured one is near zero.", "Where the asymmetry is near 1, Vzz's sign and axis say little.", "The remaining notes are on the crystal's structure and ground state.", "In our tests on crystals of molecules, so narrow a gap in r²SCAN+rVV10 was typically 25 to 40% narrower than HSE06's."]}, "run_times": {"this_property": ["r²SCAN+rVV10 single point with electric field gradients (72 atoms, 48 k-points): 52 s on 4 vCPUs (Intel Xeon).", "r²SCAN+rVV10 single point (72 atoms, 48 k-points): 44 s on 16 vCPUs (AMD EPYC).", "Together these used 15 vCPU-minutes."]}}